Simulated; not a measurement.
{"formula": "CaBiCr2O8", "space_group": "F222", "property": "Bader charges", "method": {"name": "r²SCAN+U (U = 1 eV on Cr), with Bader's analysis of the density", "program": "our DFT code", "known_error": "In our tests on over 100 crystals, our DFT code's and VASP's mean charges of an element differed by 0.01 e in the median, and by about 0.3 e at most, in perchlorates, where our DFT code's match a calculation with all the electrons."}, "notes": ["A Bader charge is not an oxidation state: in a salt it's usually smaller, and in an alloy it also counts how the atoms share the space.", "Our own script averages the atoms' charges, and gives any maximum of the density on a bond between two like atoms of a non-metal or metalloid to those atoms.", "Electrons between the atoms, as in an electride, count as an atom's unless the density has a maximum there.", "The values leave out spin–orbit coupling.", "The remaining notes are on the crystal's structure and ground state.", "r²SCAN+U can choose the wrong magnetic order, or give one to a crystal that really has none.", "With a U, an order of the d orbitals can distort a crystal far more than it really does."], "caution": "The crystal's structure or ground state is in some doubt; see the notes after the results.", "values": {"mean_charges_e": {"Ca": 1.66, "Bi": 2.15, "Cr": 2.15, "O": -1.01}, "mean_basin_volumes_Å3": {"Ca": 11.5, "Bi": 16.1, "Cr": 7.3, "O": 15.5}}, "structure": {"cell": {"a": 6.337, "b": 10.206, "c": 10.271}, "sites": [["Ca", "4a", 0, 0, 0], ["Bi", "4d", 0.25, 0.25, 0.75], ["Cr", "4b", 0, 0, 0.5], ["Cr", "4c", 0.25, 0.25, 0.25], ["O", "16k", 0.0865, 0.1599, 0.1612], ["O", "16k", 0.1646, 0.0926, 0.5889]], "relaxed_in": "r²SCAN+U (U = 1 eV on Cr)", "starting_structure": "a calculated one from the Alexandria database"}, "ground_state": {"method": "r²SCAN+U", "program": "our DFT code", "energy_above_hull_meV_per_atom": 49, "magnetic_order": "ferromagnetic"}, "notes_on_the_results": {"notes": ["The remaining notes are on the crystal's structure and ground state.", "The crystal's structure is within 0.1 Å of space group I-4m2.", "The crystal's relaxation began in space group I-4m2 with 12 atoms in the primitive cell, and didn't keep that symmetry.", "The crystal comes out as a metal with its U, which suits insulators: a U favours moments, and an order of charges or orbitals that would open a gap can be missed."]}, "run_times": {"this_property": ["Our DFT code, r²SCAN+U single point with Bader charges (12 atoms, 8×8×8 k-mesh, spin-polarised): 42 s on 16 vCPUs (AMD EPYC)."]}}